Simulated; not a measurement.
{"formula": "Ga4AsP3", "space_group": "P-43m", "property": "point defect", "of": {"defect": "Mg on Ga's site"}, "method": {"name": "r²SCAN supercell at one k-point, searched from several starting structures in PBEsol, corrected for its size, and set against HSE06's band edges", "program": "VASP 6.6.1, with our DFT code for the band edges and the permittivity, and pydefect 0.10.1 for the correction", "known_error": "Twenty-four acceptors' levels were 0.26 eV from measured ones on average, and mostly too deep; formation energies were 0.5 eV off for Schottky and Frenkel pairs, nearly all in halides, and a like calculation of neutral oxygen vacancies was 0.8 eV off."}, "notes": ["Charges from +1 to −1 were calculated, in a supercell of 48 atoms whose images lie 9.5 Å apart. There, at one mean-value k-point, away from Γ, VASP relaxed seven defect structures with PBEsol, and then, with r²SCAN, the best at each charge that the defect held. A relaxation stops, often at its first step in the second functional, once it is predicted to gain under 4 meV more in the first or 8 meV in the second, and that gain is counted. One that runs out of steps may have up to 50 meV left. The size correction (after Kumagai and Oba) uses a static permittivity of 11.8.", "Only the nearest neighbours are listed, so longer bonds may be left out.", "The remaining notes are on the crystal's structure and ground state.", "The gap in r²SCAN is typically 20 to 30% too narrow, by our tests."], "caution": "Some of these results are doubtful; see the notes after them.", "values": {"host_band_gap_eV": 1.94, "stable_charges": [0, -1], "transition_levels": [{"charges": "0/-1", "above_valence_band_eV": 0.05, "below_conduction_band_eV": 1.89, "kind": "shallow acceptor"}], "formation_energy_with_fermi_level_at_valence_band_top_eV": {"0": 1.38, "-1": 1.43}, "formation_energy_with_fermi_level_in_mid_gap_eV": 0.46, "growth_for_these_energies": {"favours_the_defect": "most", "chemical_potentials_from_elements_at_0_K_eV": {"Mg": -1.28, "Ga": -0.85}, "in_equilibrium_with": ["the phases into which the crystal would decompose, in its place", "solid GaP from the Materials Project", "solid Mg₃As₂ from the Materials Project", "solid MgAs₄ from the Materials Project"]}}, "structure": {"cell": {"a": 5.505}, "sites": [["Ga", "4e", 0.2542, 0.2542, 0.2542], ["As", "1a", 0, 0, 0], ["P", "3c", 0, 0.5, 0.5]], "relaxed_in": "r²SCAN", "starting_structure": "an ordered model of a disordered alloy, made by putting other elements into a structure from the Materials Project or the Crystallography Open Database and relaxing it with the learned potential PET-OMat"}, "ground_state": {"method": "r²SCAN", "program": "our DFT code", "energy_above_hull_meV_per_atom": 6, "magnetic_order": "none"}, "notes_on_the_results": {"notes": ["Aligned by the mean electrostatic potential, HSE06's valence-band top lies 0.23 eV below r²SCAN's, and its conduction-band bottom 0.14 eV above r²SCAN's, whose gap is 1.58 eV with the supercell's settings. Unless it is said below, a deep level stays put while those edges move, so its depth changes by that edge's shift.", "The level (0/−1) is shallow: no deeper state of its hole was found by a search that began in PBEsol, and a hydrogen-like model with a calculated band mass of 0.53 free-electron masses binds it by roughly 0.051 eV.", "At a charge of −1, it has 3 P at 2.46 Å and 1 As at 2.51 Å, where Ga had 3 P at 2.37 Å and 1 As at 2.42 Å.", "These energies put the crystal 6 meV per atom above its competing phases of other formulas, which is within the functional's error, so it is taken as level with them, which narrows the chemical potentials' range or fixes them.", "With the Fermi level at the valence-band top, the formation energy is 3.22 eV at a charge of +1. By these runs that charge is never stable, and in a larger cell the defect may not keep it.", "With the Fermi level less than 0.51 eV below the conduction-band bottom its energy is below zero, so it would form until it had pushed the Fermi level back."]}, "run_times": {"this_property": ["Our DFT code, r²SCAN single point (8 atoms, 54 k-points): 8 s on 4 vCPUs (AMD EPYC).", "Our DFT code, HSE06 single point with band energies (8 atoms, 54 k-points, bands at 1 k-point): 14 s on 16 vCPUs (AMD EPYC).", "Our DFT code, r²SCAN single point with band energies (8 atoms, 108 k-points, bands at 4 k-points): 9 s on 4 vCPUs (AMD EPYC).", "Our DFT code, r²SCAN DFPT Γ-point phonons, permittivity and Born charges with their ground state (8 atoms, 5×5×5 k-mesh, 7×7×7 k-mesh for the density and further k-points of its own for the field's response): 32 s on 16 vCPUs (AMD EPYC).", "pydefect, finite-size charge corrections, 6 runs: 2 to 3 s each on 4 vCPUs (AMD EPYC), summing to 13 s.", "Its runs, timed or not, include those on the perfect crystal, and any on an element, but not those behind its hull of competing phases."]}}